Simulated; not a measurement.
{"formula": "Li3Cu2HP4O14", "space_group": "P-1", "property": "electric field gradients and quadrupole couplings", "method": {"name": "r²SCAN+U (U = 3 eV on Cu)", "program": "dft", "known_error": "In our tests on 74 crystals, none a known magnet or with a U, 83 quadrupole couplings lay typically 10% from the measured ones, but small ones can be far off, and in four salts with nearly degenerate d orbitals Fe's Mössbauer splittings were mostly 1.6 to 3 times too large."}, "notes": ["The gradients are for atoms at rest. Vzz is the tensor's principal value of largest size. A coupling is the size of eQVzz/h, for the isotope's tabulated quadrupole moment Q (Stone, IAEA, INDC(NDS)-0833, 2021). A site's number counts its element's sites in the structure's order.", "The gradients are those of the magnetic state, whose order, uneven filling of the orbitals or slight distortion can give a site a gradient or an asymmetry that the structure's symmetry forbids. Where it makes a site's atoms differ, the largest is given. An NQR line leaves out the hyperfine field of that order, which would split it.", "Our tests had no ²H. Where water or a CH₃, NH₃ or NH₄ group turns, a measured coupling is an average, and can be far smaller.", "The remaining notes are on the crystal's structure and ground state.", "In our tests on ten oxides and oxychlorides of divalent Cu, the gap in r²SCAN with a U missed measured ones by 0.4 eV on average, and was from 1.0 too narrow to 0.4 too wide.", "r²SCAN+U can choose the wrong magnetic order, or give one to a crystal that really has none."], "caution": "Some of these results are doubtful; see the notes after them.", "structure": {"cell": {"a": 4.847, "b": 4.996, "c": 13.002, "alpha": 83.34, "beta": 74.76, "gamma": 61.71}, "sites": [["Li", "1a", 0, 0, 0], ["Li", "2i", 0.3698, 0.718, 0.4285], ["Cu", "2i", 0.1753, 1.0501, 0.7531], ["H", "1d", 0.5, 0, 0], ["P", "2i", 0.1025, 0.3545, 0.352], ["P", "2i", 0.2745, 0.3608, 0.1283], ["O", "2i", 0.1115, 0.66, 0.3373], ["O", "2i", 0.0607, 0.2911, 0.2373], ["O", "2i", 0.1246, 0.7031, 0.1197], ["O", "2i", 0.1892, 0.635, 0.5689], ["O", "2i", 0.25, 0.2099, 0.0388], ["O", "2i", 0.3826, 0.7807, 0.8584], ["O", "2i", 0.4231, 0.087, 0.3651]], "relaxed_in": "r²SCAN+U (U = 3 eV on Cu)", "starting_structure": "a calculated one from the Open Quantum Materials Database"}, "values": {"sites": {"Li1": {"Vzz_1e21_V_per_m2": 0.131, "asymmetry": 0.76, "isotope": "7Li", "quadrupole_coupling_size_MHz": 0.127, "highest_NQR_line_MHz": 0.069}, "Li2": {"Vzz_1e21_V_per_m2": 0.089, "asymmetry": 0.87, "isotope": "7Li", "quadrupole_coupling_size_MHz": 0.086, "highest_NQR_line_MHz": 0.048}, "Cu": {"Vzz_1e21_V_per_m2": -16.0, "asymmetry": 0.4, "Vzz_axis": "at 88° to its shortest bond (to O)", "isotope": "63Cu", "quadrupole_coupling_size_MHz": 85.1, "highest_NQR_line_MHz": 43.7}, "H": {"Vzz_1e21_V_per_m2": 0.58, "asymmetry": 0.77, "isotope": "2H", "quadrupole_coupling_size_MHz": 0.04, "highest_NQR_line_MHz": 0.038}, "P1": {"Vzz_1e21_V_per_m2": 6.51, "asymmetry": 0.34}, "P2": {"Vzz_1e21_V_per_m2": 6.26, "asymmetry": 0.25}, "O1": {"Vzz_1e21_V_per_m2": 8.75, "asymmetry": 0.91, "isotope": "17O", "quadrupole_coupling_size_MHz": 5.41, "highest_NQR_line_MHz": 1.45}, "O2": {"Vzz_1e21_V_per_m2": 11.1, "asymmetry": 0.88, "isotope": "17O", "quadrupole_coupling_size_MHz": 6.84, "highest_NQR_line_MHz": 1.85}, "O3": {"Vzz_1e21_V_per_m2": 8.78, "asymmetry": 0.76, "isotope": "17O", "quadrupole_coupling_size_MHz": 5.44, "highest_NQR_line_MHz": 1.5}, "O4": {"Vzz_1e21_V_per_m2": 8.1, "asymmetry": 0.19, "isotope": "17O", "quadrupole_coupling_size_MHz": 5.01, "highest_NQR_line_MHz": 1.49}, "O5": {"Vzz_1e21_V_per_m2": 9.39, "asymmetry": 0.5, "isotope": "17O", "quadrupole_coupling_size_MHz": 5.81, "highest_NQR_line_MHz": 1.67}, "O6": {"Vzz_1e21_V_per_m2": 9.41, "asymmetry": 0.61, "isotope": "17O", "quadrupole_coupling_size_MHz": 5.82, "highest_NQR_line_MHz": 1.64}, "O7": {"Vzz_1e21_V_per_m2": 9.2, "asymmetry": 0.46, "isotope": "17O", "quadrupole_coupling_size_MHz": 5.69, "highest_NQR_line_MHz": 1.64}}}, "ground_state": {"method": "r²SCAN+U", "program": "dft", "energy_above_hull_meV_per_atom": 31, "magnetic_order": "antiferromagnetic"}, "notes_on_the_results": {"notes": ["By Löwdin's projections, Cu's d orbitals hold 9.23 electrons, and dxy + dx²−y² − (dxz + dyz)/2 − dz² is −0.69, with z along the axis of Vzz. These counts move charge from anions to cations, so they compare only between sites with like neighbours, and to about 0.03 electron. A positive imbalance makes Vzz more positive, but uneven p orbitals, which aren't counted, often outweigh it.", "Where the asymmetry is near 1, Vzz's sign and axis say little.", "The remaining notes are on the crystal's structure and ground state.", "The crystal's relaxation moved far from the starting structure.", "The electrons with a U may settle in several states, and this is the lowest that a search found in this cell."]}, "run_times": {"this_property": ["r²SCAN+U single point with electric field gradients (48 atoms, 96 k-points, spin-polarised): 87 s on 16 vCPUs (Intel Xeon).", "r²SCAN+U single point (48 atoms, 96 k-points, spin-polarised): 2.6 min on 16 vCPUs (Intel Xeon).", "Together these used 66 vCPU-minutes."]}}